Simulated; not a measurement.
{"series": "on α-cristobalite SiO₂(101) with 4.9 single silanols per nm²: first SiL₄ binds at O–H and loses L as HL; and in this step H₂O replaces the grafted group's L with OH, releasing HL, helped by one H₂O from the gas, which passes the proton on", "what_changes": "the ligand L", "about": "These values are gathered from the members' own records, and the series may have further members that aren't given here. A pair of members is compared in the methods that have both. The methods disagree on it if two put it in opposite orders, each by more than any stated margin, and it's otherwise too close to tell if one is within that margin. Signs are counted likewise. A percentage is null where the mean size is within the margin. Agreement between methods doesn't show that they're right.", "quantities": [{"quantity": "the barrier from the lowest earlier minimum on the surface to the saddle, in eV", "methods_and_checks": ["Plane-wave PAW DFT on slabs in the DFT code, with no zero-point terms. A learned potential proposed the structures, r²SCAN+rVV10 converged them, and any other method is a single point on those. This sort of step missed our check against measurements. Against 4 measured apparent activation energies, of silanes with silica's OH and of water with Al–CH₃, with zero-point terms added, r²SCAN+rVV10 was off by 0.27 eV on average (31% of their mean size), and too low in 2. On the same structures the error was 0.26 eV (30%) in HSE06-D3(BJ), 0.28 eV (33%) in rev-vdW-DF2, 0.48 eV (56%) in RPBE. Of 5 differences over 0.3 eV between those cases, r²SCAN+rVV10 had the right sign in 3, and was off by 0.45 eV (55%) on average. One reference was measured in supercritical CO₂, and one is our slope through two measured rates. No barrier of a metal precursor, or on a nitride, was checked. As a rough test of energies, one molecule's ligand exchanges in r²SCAN+rVV10 released this share of a whole cycle's measured heat, which includes the film's condensation: 72% for Al₂O₃. RPBE has no dispersion term, so can put a state that dispersion binds, as it does a large adsorbed molecule, far too high. The methods' agreement is therefore also counted without it. A value “on a cluster” is a hybrid's on the slab, corrected to the named method on a cluster that is cut from it, and so isn't independent of that hybrid's."], "members": [{"member": "Cl", "note": "Its own record lists a doubt.", "r²SCAN+rVV10": 0.62, "CCSD(T) on a cluster": 0.76, "HSE06-D3(BJ)": 0.67, "rev-vdW-DF2": 0.64, "RPBE": 0.84, "ωB97M-V": 0.65}, {"member": "OEt", "note": "Its own record lists a doubt.", "r²SCAN+rVV10": 1.42, "CCSD(T) on a cluster": 1.68, "HSE06-D3(BJ)": 1.62, "rev-vdW-DF2": 1.45, "RPBE": 1.85, "ωB97M-V": 1.61}], "agreement": {"margin": 0.03, "all methods but CCSD(T) on a cluster and RPBE": {"on_each_member's_sign": {"agree": 2, "disagree": 0}, "on_each_pair's_order": {"agree": 1, "disagree": 0}}, "all methods": {"on_each_member's_sign": {"agree": 2, "disagree": 0}, "on_each_pair's_order": {"agree": 1, "disagree": 0}}, "HSE06-D3(BJ) against r²SCAN+rVV10": {"on_each_member's_sign": {"agree": 2, "disagree": 0}, "on_each_pair's_order": {"agree": 1, "disagree": 0}, "mean_difference": 0.125, "mean_absolute_difference_as_percent_of_the_mean_size": 12.3, "mean_absolute_difference_in_changes_between_members_as_percent_of_their_mean_size": 18.8}, "rev-vdW-DF2 against r²SCAN+rVV10": {"on_each_member's_sign": {"agree": 2, "disagree": 0}, "on_each_pair's_order": {"agree": 1, "disagree": 0}, "mean_difference": 0.025, "mean_absolute_difference_as_percent_of_the_mean_size": 2.5, "mean_absolute_difference_in_changes_between_members_as_percent_of_their_mean_size": 1.3}, "ωB97M-V against r²SCAN+rVV10": {"on_each_member's_sign": {"agree": 2, "disagree": 0}, "on_each_pair's_order": {"agree": 1, "disagree": 0}, "mean_difference": 0.11, "mean_absolute_difference_as_percent_of_the_mean_size": 10.8, "mean_absolute_difference_in_changes_between_members_as_percent_of_their_mean_size": 20.0}, "CCSD(T) on a cluster against r²SCAN+rVV10": {"on_each_member's_sign": {"agree": 2, "disagree": 0}, "on_each_pair's_order": {"agree": 1, "disagree": 0}, "mean_difference": 0.2, "mean_absolute_difference_as_percent_of_the_mean_size": 19.6, "mean_absolute_difference_in_changes_between_members_as_percent_of_their_mean_size": 15.0}, "RPBE against r²SCAN+rVV10": {"on_each_member's_sign": {"agree": 2, "disagree": 0}, "on_each_pair's_order": {"agree": 1, "disagree": 0}, "mean_difference": 0.325, "mean_absolute_difference_as_percent_of_the_mean_size": 31.9, "mean_absolute_difference_in_changes_between_members_as_percent_of_their_mean_size": 26.3}}}, {"quantity": "the largest rise on the whole way from the reactants to the products, any desorption included, in eV", "methods_and_checks": ["Plane-wave PAW DFT on slabs in the DFT code, with no zero-point terms. A learned potential proposed the structures, r²SCAN+rVV10 converged them, and any other method is a single point on those. This sort of step missed our check against measurements. Against 4 measured apparent activation energies, of silanes with silica's OH and of water with Al–CH₃, with zero-point terms added, r²SCAN+rVV10 was off by 0.27 eV on average (31% of their mean size), and too low in 2. On the same structures the error was 0.26 eV (30%) in HSE06-D3(BJ), 0.28 eV (33%) in rev-vdW-DF2, 0.48 eV (56%) in RPBE. Of 5 differences over 0.3 eV between those cases, r²SCAN+rVV10 had the right sign in 3, and was off by 0.45 eV (55%) on average. One reference was measured in supercritical CO₂, and one is our slope through two measured rates. No barrier of a metal precursor, or on a nitride, was checked. As a rough test of energies, one molecule's ligand exchanges in r²SCAN+rVV10 released this share of a whole cycle's measured heat, which includes the film's condensation: 72% for Al₂O₃. RPBE has no dispersion term, so can put a state that dispersion binds, as it does a large adsorbed molecule, far too high. The methods' agreement is therefore also counted without it. A value “on a cluster” is a hybrid's on the slab, corrected to the named method on a cluster that is cut from it, and so isn't independent of that hybrid's."], "members": [{"member": "Cl", "note": "Its own record lists a doubt.", "r²SCAN+rVV10": 1.41, "CCSD(T) on a cluster": 1.21, "HSE06-D3(BJ)": 1.41, "rev-vdW-DF2": 1.33, "RPBE": 0.84, "ωB97M-V": 1.26}, {"member": "OEt", "note": "Its own record lists a doubt.", "r²SCAN+rVV10": 1.46, "CCSD(T) on a cluster": 1.68, "HSE06-D3(BJ)": 1.62, "rev-vdW-DF2": 1.45, "RPBE": 1.85, "ωB97M-V": 1.61}], "agreement": {"margin": 0.03, "all methods but CCSD(T) on a cluster and RPBE": {"on_each_member's_sign": {"agree": 2, "disagree": 0}, "on_each_pair's_order": {"agree": 1, "disagree": 0}}, "all methods": {"on_each_member's_sign": {"agree": 2, "disagree": 0}, "on_each_pair's_order": {"agree": 1, "disagree": 0}}, "HSE06-D3(BJ) against r²SCAN+rVV10": {"on_each_member's_sign": {"agree": 2, "disagree": 0}, "on_each_pair's_order": {"agree": 1, "disagree": 0}, "mean_difference": 0.08, "mean_absolute_difference_as_percent_of_the_mean_size": 5.6, "mean_absolute_difference_in_changes_between_members_as_percent_of_their_mean_size": 320.0}, "rev-vdW-DF2 against r²SCAN+rVV10": {"on_each_member's_sign": {"agree": 2, "disagree": 0}, "on_each_pair's_order": {"agree": 1, "disagree": 0}, "mean_difference": -0.045, "mean_absolute_difference_as_percent_of_the_mean_size": 3.1, "mean_absolute_difference_in_changes_between_members_as_percent_of_their_mean_size": 140.0}, "ωB97M-V against r²SCAN+rVV10": {"on_each_member's_sign": {"agree": 2, "disagree": 0}, "on_each_pair's_order": {"agree": 1, "disagree": 0}, "mean_difference": 0.0, "mean_absolute_difference_as_percent_of_the_mean_size": 10.5, "mean_absolute_difference_in_changes_between_members_as_percent_of_their_mean_size": 600.0}, "CCSD(T) on a cluster against r²SCAN+rVV10": {"on_each_member's_sign": {"agree": 2, "disagree": 0}, "on_each_pair's_order": {"agree": 1, "disagree": 0}, "mean_difference": 0.01, "mean_absolute_difference_as_percent_of_the_mean_size": 14.6, "mean_absolute_difference_in_changes_between_members_as_percent_of_their_mean_size": 840.0}, "RPBE against r²SCAN+rVV10": {"on_each_member's_sign": {"agree": 2, "disagree": 0}, "on_each_pair's_order": {"agree": 1, "disagree": 0}, "mean_difference": -0.09, "mean_absolute_difference_as_percent_of_the_mean_size": 33.4, "mean_absolute_difference_in_changes_between_members_as_percent_of_their_mean_size": 1920.0}}}, {"quantity": "the saddle's energy from the gas, in eV", "methods_and_checks": ["Plane-wave PAW DFT on slabs in the DFT code, with no zero-point terms. A learned potential proposed the structures, r²SCAN+rVV10 converged them, and any other method is a single point on those. This sort of step missed our check against measurements. Against 4 measured apparent activation energies, of silanes with silica's OH and of water with Al–CH₃, with zero-point terms added, r²SCAN+rVV10 was off by 0.27 eV on average (31% of their mean size), and too low in 2. On the same structures the error was 0.26 eV (30%) in HSE06-D3(BJ), 0.28 eV (33%) in rev-vdW-DF2, 0.48 eV (56%) in RPBE. Of 5 differences over 0.3 eV between those cases, r²SCAN+rVV10 had the right sign in 3, and was off by 0.45 eV (55%) on average. One reference was measured in supercritical CO₂, and one is our slope through two measured rates. No barrier of a metal precursor, or on a nitride, was checked. As a rough test of energies, one molecule's ligand exchanges in r²SCAN+rVV10 released this share of a whole cycle's measured heat, which includes the film's condensation: 72% for Al₂O₃. RPBE has no dispersion term, so can put a state that dispersion binds, as it does a large adsorbed molecule, far too high. The methods' agreement is therefore also counted without it. A value “on a cluster” is a hybrid's on the slab, corrected to the named method on a cluster that is cut from it, and so isn't independent of that hybrid's."], "members": [{"member": "Cl", "note": "Its own record lists a doubt.", "r²SCAN+rVV10": -0.93, "CCSD(T) on a cluster": -0.6, "HSE06-D3(BJ)": -0.8, "rev-vdW-DF2": -0.78, "RPBE": 0.14, "ωB97M-V": -0.72}, {"member": "OEt", "note": "Its own record lists a doubt.", "r²SCAN+rVV10": 0.17, "CCSD(T) on a cluster": 0.56, "HSE06-D3(BJ)": 0.43, "rev-vdW-DF2": 0.29, "RPBE": 1.26, "ωB97M-V": 0.48}], "agreement": {"margin": 0.03, "all methods but CCSD(T) on a cluster and RPBE": {"on_each_member's_sign": {"agree": 2, "disagree": 0}, "on_each_pair's_order": {"agree": 1, "disagree": 0}}, "all methods": {"on_each_member's_sign": {"agree": 1, "disagree": 1}, "on_each_pair's_order": {"agree": 1, "disagree": 0}}, "HSE06-D3(BJ) against r²SCAN+rVV10": {"on_each_member's_sign": {"agree": 2, "disagree": 0}, "on_each_pair's_order": {"agree": 1, "disagree": 0}, "mean_difference": 0.195, "mean_absolute_difference_as_percent_of_the_mean_size": 35.5, "mean_absolute_difference_in_changes_between_members_as_percent_of_their_mean_size": 11.8}, "rev-vdW-DF2 against r²SCAN+rVV10": {"on_each_member's_sign": {"agree": 2, "disagree": 0}, "on_each_pair's_order": {"agree": 1, "disagree": 0}, "mean_difference": 0.135, "mean_absolute_difference_as_percent_of_the_mean_size": 24.5, "mean_absolute_difference_in_changes_between_members_as_percent_of_their_mean_size": 2.7}, "ωB97M-V against r²SCAN+rVV10": {"on_each_member's_sign": {"agree": 2, "disagree": 0}, "on_each_pair's_order": {"agree": 1, "disagree": 0}, "mean_difference": 0.26, "mean_absolute_difference_as_percent_of_the_mean_size": 47.3, "mean_absolute_difference_in_changes_between_members_as_percent_of_their_mean_size": 9.1}, "CCSD(T) on a cluster against r²SCAN+rVV10": {"on_each_member's_sign": {"agree": 2, "disagree": 0}, "on_each_pair's_order": {"agree": 1, "disagree": 0}, "mean_difference": 0.36, "mean_absolute_difference_as_percent_of_the_mean_size": 65.5, "mean_absolute_difference_in_changes_between_members_as_percent_of_their_mean_size": 5.5}, "RPBE against r²SCAN+rVV10": {"on_each_member's_sign": {"agree": 1, "disagree": 1}, "on_each_pair's_order": {"agree": 1, "disagree": 0}, "mean_difference": 1.08, "mean_absolute_difference_as_percent_of_the_mean_size": 196.4, "mean_absolute_difference_in_changes_between_members_as_percent_of_their_mean_size": 1.8}}}, {"quantity": "the adsorption energy, in eV", "methods_and_checks": ["Plane-wave PAW DFT on slabs in the DFT code, with no zero-point terms. A learned potential proposed the structures, r²SCAN+rVV10 converged them, and any other method is a single point on those. This sort of step missed our check against measurements. Against 4 measured apparent activation energies, of silanes with silica's OH and of water with Al–CH₃, with zero-point terms added, r²SCAN+rVV10 was off by 0.27 eV on average (31% of their mean size), and too low in 2. On the same structures the error was 0.26 eV (30%) in HSE06-D3(BJ), 0.28 eV (33%) in rev-vdW-DF2, 0.48 eV (56%) in RPBE. Of 5 differences over 0.3 eV between those cases, r²SCAN+rVV10 had the right sign in 3, and was off by 0.45 eV (55%) on average. One reference was measured in supercritical CO₂, and one is our slope through two measured rates. No barrier of a metal precursor, or on a nitride, was checked. As a rough test of energies, one molecule's ligand exchanges in r²SCAN+rVV10 released this share of a whole cycle's measured heat, which includes the film's condensation: 72% for Al₂O₃. RPBE has no dispersion term, so can put a state that dispersion binds, as it does a large adsorbed molecule, far too high. The methods' agreement is therefore also counted without it. A value “on a cluster” is a hybrid's on the slab, corrected to the named method on a cluster that is cut from it, and so isn't independent of that hybrid's."], "members": [{"member": "Cl", "note": "Its own record lists a doubt.", "r²SCAN+rVV10": -1.54, "CCSD(T) on a cluster": -1.36, "HSE06-D3(BJ)": -1.46, "rev-vdW-DF2": -1.42, "RPBE": -0.71, "ωB97M-V": -1.37}, {"member": "OEt", "note": "Its own record lists a doubt.", "r²SCAN+rVV10": -1.25, "CCSD(T) on a cluster": -1.12, "HSE06-D3(BJ)": -1.19, "rev-vdW-DF2": -1.16, "RPBE": -0.59, "ωB97M-V": -1.14}], "agreement": {"margin": 0.03, "all methods but CCSD(T) on a cluster and RPBE": {"on_each_member's_sign": {"agree": 2, "disagree": 0}, "on_each_pair's_order": {"agree": 1, "disagree": 0}}, "all methods": {"on_each_member's_sign": {"agree": 2, "disagree": 0}, "on_each_pair's_order": {"agree": 1, "disagree": 0}}, "HSE06-D3(BJ) against r²SCAN+rVV10": {"on_each_member's_sign": {"agree": 2, "disagree": 0}, "on_each_pair's_order": {"agree": 1, "disagree": 0}, "mean_difference": 0.07, "mean_absolute_difference_as_percent_of_the_mean_size": 5.0, "mean_absolute_difference_in_changes_between_members_as_percent_of_their_mean_size": 6.9}, "rev-vdW-DF2 against r²SCAN+rVV10": {"on_each_member's_sign": {"agree": 2, "disagree": 0}, "on_each_pair's_order": {"agree": 1, "disagree": 0}, "mean_difference": 0.105, "mean_absolute_difference_as_percent_of_the_mean_size": 7.5, "mean_absolute_difference_in_changes_between_members_as_percent_of_their_mean_size": 10.3}, "ωB97M-V against r²SCAN+rVV10": {"on_each_member's_sign": {"agree": 2, "disagree": 0}, "on_each_pair's_order": {"agree": 1, "disagree": 0}, "mean_difference": 0.14, "mean_absolute_difference_as_percent_of_the_mean_size": 10.0, "mean_absolute_difference_in_changes_between_members_as_percent_of_their_mean_size": 20.7}, "CCSD(T) on a cluster against r²SCAN+rVV10": {"on_each_member's_sign": {"agree": 2, "disagree": 0}, "on_each_pair's_order": {"agree": 1, "disagree": 0}, "mean_difference": 0.155, "mean_absolute_difference_as_percent_of_the_mean_size": 11.1, "mean_absolute_difference_in_changes_between_members_as_percent_of_their_mean_size": 17.2}, "RPBE against r²SCAN+rVV10": {"on_each_member's_sign": {"agree": 2, "disagree": 0}, "on_each_pair's_order": {"agree": 1, "disagree": 0}, "mean_difference": 0.745, "mean_absolute_difference_as_percent_of_the_mean_size": 53.4, "mean_absolute_difference_in_changes_between_members_as_percent_of_their_mean_size": 58.6}}}, {"quantity": "the reaction energy, in eV", "methods_and_checks": ["Plane-wave PAW DFT on slabs in the DFT code, with no zero-point terms. A learned potential proposed the structures, r²SCAN+rVV10 converged them, and any other method is a single point on those. This sort of step missed our check against measurements. Against 4 measured apparent activation energies, of silanes with silica's OH and of water with Al–CH₃, with zero-point terms added, r²SCAN+rVV10 was off by 0.27 eV on average (31% of their mean size), and too low in 2. On the same structures the error was 0.26 eV (30%) in HSE06-D3(BJ), 0.28 eV (33%) in rev-vdW-DF2, 0.48 eV (56%) in RPBE. Of 5 differences over 0.3 eV between those cases, r²SCAN+rVV10 had the right sign in 3, and was off by 0.45 eV (55%) on average. One reference was measured in supercritical CO₂, and one is our slope through two measured rates. No barrier of a metal precursor, or on a nitride, was checked. As a rough test of energies, one molecule's ligand exchanges in r²SCAN+rVV10 released this share of a whole cycle's measured heat, which includes the film's condensation: 72% for Al₂O₃. RPBE has no dispersion term, so can put a state that dispersion binds, as it does a large adsorbed molecule, far too high. The methods' agreement is therefore also counted without it. A value “on a cluster” is a hybrid's on the slab, corrected to the named method on a cluster that is cut from it, and so isn't independent of that hybrid's."], "members": [{"member": "Cl", "note": "Its own record lists a doubt.", "r²SCAN+rVV10": -0.49, "HSE06-D3(BJ)": -0.39, "rev-vdW-DF2": -0.42, "RPBE": -0.33, "ωB97M-V": -0.46}, {"member": "OEt", "note": "Its own record lists a doubt.", "r²SCAN+rVV10": 0.11, "HSE06-D3(BJ)": 0.12, "rev-vdW-DF2": 0.13, "RPBE": -0.16, "ωB97M-V": 0.15}], "agreement": {"margin": 0.03, "all methods but RPBE": {"on_each_member's_sign": {"agree": 2, "disagree": 0}, "on_each_pair's_order": {"agree": 1, "disagree": 0}}, "all methods": {"on_each_member's_sign": {"agree": 1, "disagree": 1}, "on_each_pair's_order": {"agree": 1, "disagree": 0}}, "HSE06-D3(BJ) against r²SCAN+rVV10": {"on_each_member's_sign": {"agree": 2, "disagree": 0}, "on_each_pair's_order": {"agree": 1, "disagree": 0}, "mean_difference": 0.055, "mean_absolute_difference_as_percent_of_the_mean_size": 18.3, "mean_absolute_difference_in_changes_between_members_as_percent_of_their_mean_size": 15.0}, "rev-vdW-DF2 against r²SCAN+rVV10": {"on_each_member's_sign": {"agree": 2, "disagree": 0}, "on_each_pair's_order": {"agree": 1, "disagree": 0}, "mean_difference": 0.045, "mean_absolute_difference_as_percent_of_the_mean_size": 15.0, "mean_absolute_difference_in_changes_between_members_as_percent_of_their_mean_size": 8.3}, "ωB97M-V against r²SCAN+rVV10": {"on_each_member's_sign": {"agree": 2, "disagree": 0}, "on_each_pair's_order": {"agree": 1, "disagree": 0}, "mean_difference": 0.035, "mean_absolute_difference_as_percent_of_the_mean_size": 11.7, "mean_absolute_difference_in_changes_between_members_as_percent_of_their_mean_size": 1.7}, "RPBE against r²SCAN+rVV10": {"on_each_member's_sign": {"agree": 1, "disagree": 1}, "on_each_pair's_order": {"agree": 1, "disagree": 0}, "mean_difference": -0.055, "mean_absolute_difference_as_percent_of_the_mean_size": 71.7, "mean_absolute_difference_in_changes_between_members_as_percent_of_their_mean_size": 71.7}}}]}